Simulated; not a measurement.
{"property": "hyperfine couplings of a paramagnetic defect, as ESR and ENDOR would see them", "host": "α-quartz SiO₂", "formula": "SiO2", "defect": "C on a site of O next to C on a site of O", "symbol": "C_O–C_O", "charge": -1, "spin_S": "1/2", "method": "Every coupling is calculated by DFT, and not measured, in the plane-wave PAW program VASP 6.6.1 (a patched build), with the tensors as in Szász, Hornos, Marsman and Gali (Phys. Rev. B 88, 075202). Each is under its method's name: the screened hybrid HSE06; DD-PBE0, an unscreened hybrid with a share of 1/ε∞ = 0.417 of exact exchange (with ε∞ from r²SCAN in our DFT code); the meta-GGA r²SCAN; or the GGA PBEsol. With less exact exchange a trapped carrier tends to spread further. The cell has 144 sites, on r²SCAN's lattice from our DFT code, with the Γ point alone, a cutoff of 400 eV and the PAW files C, O and Si_GW. The starting structure and the spin came from an earlier search over sites, shapes and spins, in r²SCAN and HSE06 in our DFT code. HSE06 relaxed it at that spin, aiming at forces under 0.05 eV/Å. Each method was then made self-consistent at that one structure and spin, from HSE06's orbitals. The contact term includes VASP's perturbative term for the core's polarisation at C and O, which VASP finds with a GGA's potential in every method. It leaves out the frozen core's polarisation at Si. The calculation is scalar-relativistic, with no spin–orbit coupling, and so has no g shift and no orbital term. It has no vibrations either. Nuclear spins, moments and abundances are from EasySpin's table, after Stone (IAEA INDC(NDS)-0658 and 0650).", "lab_check": "For nuclei other than transition-metal guests' own, the method passed its check against 73 measured couplings of 45 centres: HSE06's median error in a coupling's size was 7%, with 65 within 30%. DD-PBE0's was 7%, r²SCAN's 10% and PBEsol's 19%. HSE06's median error in 16 measured quadrupole couplings' sizes was 8%, and 58 of 71 centres had the point group of their source's model. Signs weren't checked, and many of the measured values were read from abstracts or from others' tables. Another 8 measured centres have no finished calculation.", "known_error": "In tests in HSE06 on a few centres, the largest coupling of the atom with the most spin changed by up to 7% in a cell twice as large (5 centres, in SiC, AlN, Si₃N₄ and HfO₂), by up to 3% with a higher cutoff and finer grids (9 centres), and by under 1% when relaxed further (10). In the first two of those tests, weaker couplings changed by up to 11% and 6%. All of those were at the Γ point. For five more centres in smaller cells of InGaZnO₄, In₂O₃ and ZnO, three of them at a mean-value point, the higher cutoff and finer grids changed none by over 4%. In narrower gaps the spin reaches further, and the errors are larger: for Se⁺ in Si, in PBEsol, 512 sites on a mesh changed the nearest Si's coupling by about 20%, and a weaker one by over a factor of two. Each PAW file was tested on a few small radicals or free ions, against all-electron X2C in PySCF in the same functional, with the coupling's operator by our own code. Each isotope below has VASP's error in a for the worst test with s-like spin, and for the worst with pure p or d spin, whose a comes from polarisation alone, where there was such a test. Those errors are percentages of the all-electron HSE06 value, and a positive one lies on the side away from zero. With p or d spin, much of r²SCAN's and PBEsol's difference from HSE06 in a is this error in the core's treatment, so b and the atoms' spins compare the functionals more fairly. The field gradients weren't tested in that way. Quadrupole couplings of B, Zn, Ga, Ge and In may be somewhat off. Searching 61 defects again, with three times the random moves, found a lower state at 7 of their 183 stable charges (4%).", "definitions": "Couplings are for H = S·A·I, with the state's whole spin S, and include the sign of the isotope's magnetic moment. The isotropic part a is the contact term. The axial part b is half of the dipolar principal value of largest size, so an axial tensor has a + 2b along its axis and a − b across it. At g = 2, 28.0 MHz splits a line by 1 mT. Vzz is the electric field gradient's principal value of largest size, and η is |Vxx − Vyy|/|Vzz|. In the methods other than HSE06, b and Vzz are from the principal values whose axes lie nearest to HSE06's. An atom's spin is the net spin, in electrons, of all the space that is nearer to it than to any other atom, so a vacancy's is shared among its neighbours. The parts by angular momentum are those within its PAW sphere, which misses much of a diffuse orbital and can take in some of a neighbour's. Places are in Å from the defect's middle. They and the axes are in the Cartesian frame of the primitive cell below. A small v is a vacancy.", "structure_in_HSE06": {"in_words": "One C lies between the sites, with 1 C at 1.48 Å and 2 Si at 1.80 to 1.82 Å. One C lies 0.65 Å from a 2-fold site of O, with 1 C at 1.48 Å and 2 Si at 1.80 to 1.81 Å. A 2-fold site of O is empty, 1.29 Å from the C and 2.75 Å from the C. Those two atoms are 1.48 Å apart.", "atoms_as_element_x_y_z_spin": ["C 0.04 -0.02 -0.12 0.37", "C -1.20 -0.48 0.56 0.38", "Si -0.12 1.06 -1.55 0.04", "Si 1.43 -1.08 0.37 0.02", "Si -0.65 -1.26 2.09 0.03", "Si -2.94 -0.69 0.11 0.05", "O 1.20 1.66 -2.37 0.00", "O -0.99 0.29 -2.70 0.01"]}, "spin_on_all_atoms_by_element": {"HSE06": {"C": 0.75, "O": 0.11, "Si": 0.14}, "DD-PBE0": {"C": 0.77, "O": 0.1, "Si": 0.13}, "r²SCAN": {"C": 0.74, "O": 0.12, "Si": 0.13}, "PBEsol": {"C": 0.71, "O": 0.14, "Si": 0.15}}, "isotopes": {"¹³C": {"I": "1/2", "γ/2π_MHz/T": 10.708, "natural_abundance_percent": 1.07, "tests_on_radicals": {"with s-like spin": {"all_electron_a_in_HSE06_MHz": 288, "VASP's_error_percent": {"HSE06": 1, "r²SCAN": 9, "PBEsol": 5}}, "with pure p spin": {"all_electron_a_in_HSE06_MHz": 83.2, "VASP's_error_percent": {"HSE06": 5, "r²SCAN": 40, "PBEsol": 19}}, "VASP's_error_in_b_in_HSE06_percent": 3}}, "²⁹Si": {"I": "1/2", "γ/2π_MHz/T": -8.465, "natural_abundance_percent": 4.6832, "tests_on_radicals": {"with s-like spin": {"all_electron_a_in_HSE06_MHz": -416, "VASP's_error_percent": {"HSE06": 1, "r²SCAN": -5, "PBEsol": 2}}, "with pure p spin": {"all_electron_a_in_HSE06_MHz": -145, "VASP's_error_percent": {"HSE06": 3, "r²SCAN": -15, "PBEsol": 8}}, "VASP's_error_in_b_in_HSE06_percent": -1}}, "¹⁷O": {"I": "5/2", "γ/2π_MHz/T": -5.774, "Q_barn": -0.0256, "natural_abundance_percent": 0.038, "tests_on_radicals": {"with s-like spin": {"all_electron_a_in_HSE06_MHz": -275, "VASP's_error_percent": {"HSE06": 3, "r²SCAN": 15, "PBEsol": 6}}, "with pure p spin": {"all_electron_a_in_HSE06_MHz": -58.8, "VASP's_error_percent": {"HSE06": 5, "r²SCAN": 69, "PBEsol": 19}}, "VASP's_error_in_b_in_HSE06_percent": 2}}}, "about_the_shells": "No symmetry was imposed on the runs. The approximate point group has those of the crystal's operations that keep the nearby atoms within 0.07 Å (0.2 Å in a flexible network, if its bonds match), and the main spins and their couplings within 15%, in HSE06 or on a mesh if one was run. Spins and tensors are averaged over it, since the supercell and its k-point often have less symmetry than the defect. Where they split like nuclei by more than that, the group found is too low. A shell is the nuclei of one element that lie about as far from the defect's middle and whose principal values match within about 5% of the largest, by symmetry or by chance. Its values are their mean, and its place, neighbours and axis are those of one of them. Only the defect's own atoms, those with the most spin and the most strongly coupled are given, and none that lies nearly as close to the defect's image in the next cell. The values are for one frozen structure, whose spin can be gathered on fewer atoms than ESR finds. A real centre that hops or tunnels between like distortions shows their average, and one on another of the host's sites may differ.", "approximate_point_group": "C1", "shells": [{"nucleus": "¹³C", "count": 1, "role": "the defect's own", "place_Å": "0.04 -0.02 -0.12", "from_the_nearest_atom_with_the_most_spin_Å": 1.48, "neighbours": "1 C at 1.48 Å and 2 Si at 1.80 to 1.82 Å", "spin_on_each_atom": {"HSE06": 0.367, "DD-PBE0": 0.375, "r²SCAN": 0.365, "PBEsol": 0.35}, "spin_in_its_sphere_in_HSE06": {"s": 0.009, "p": 0.171}, "isotropic_a_MHz": {"HSE06": 25.2, "DD-PBE0": 32.3, "r²SCAN": 45.2, "PBEsol": 13.9}, "core's_part_of_a_in_HSE06_MHz": -37.4, "axial_b_MHz": {"HSE06": 33.0, "DD-PBE0": 33.6, "r²SCAN": 34.0, "PBEsol": 30.6}, "principal_values_in_HSE06_MHz": [91.2, -8.39, -7.18], "axis_of_b_in_HSE06": "0.10 0.77 0.63"}, {"nucleus": "¹³C", "count": 1, "role": "the defect's own and the one with the most spin in HSE06", "place_Å": "-1.20 -0.48 0.56", "neighbours": "1 C at 1.48 Å and 2 Si at 1.80 to 1.81 Å", "spin_on_each_atom": {"HSE06": 0.38, "DD-PBE0": 0.391, "r²SCAN": 0.38, "PBEsol": 0.359}, "spin_in_its_sphere_in_HSE06": {"s": 0.009, "p": 0.177}, "isotropic_a_MHz": {"HSE06": 22.8, "DD-PBE0": 29.8, "r²SCAN": 44.8}, "core's_part_of_a_in_HSE06_MHz": -38.8, "axial_b_MHz": {"HSE06": 34.1, "DD-PBE0": 35.0, "r²SCAN": 35.4, "PBEsol": 31.5}, "principal_values_in_HSE06_MHz": [91.1, -12.1, -10.5], "axis_of_b_in_HSE06": "-0.09 0.85 0.52"}, {"nucleus": "²⁹Si", "count": 1, "place_Å": "-0.12 1.06 -1.55", "from_the_nearest_atom_with_the_most_spin_Å": 2.83, "neighbours": "3 O at 1.63 to 1.66 Å and 1 C at 1.80 Å", "spin_on_each_atom": {"HSE06": 0.037, "DD-PBE0": 0.035, "r²SCAN": 0.036, "PBEsol": 0.04}, "spin_in_its_sphere_in_HSE06": {"s": -0.003, "p": 0.004, "d": 0.011}, "isotropic_a_MHz": {"HSE06": 26.2, "DD-PBE0": 30.0, "r²SCAN": 25.3, "PBEsol": 20.5}, "axial_b_MHz": {"HSE06": -2.72, "DD-PBE0": -2.62, "r²SCAN": -2.76, "PBEsol": -2.91}, "principal_values_in_HSE06_MHz": [29.1, 28.7, 20.7], "axis_of_b_in_HSE06": "0.16 0.73 0.66"}, {"nucleus": "¹⁷O", "count": 1, "place_Å": "1.76 -2.12 -0.85", "from_the_nearest_atom_with_the_most_spin_Å": 3.66, "neighbours": "2 Si at 1.59 to 1.63 Å", "spin_on_each_atom": {"HSE06": 0.015, "DD-PBE0": 0.015, "r²SCAN": 0.016, "PBEsol": 0.017}, "spin_in_its_sphere_in_HSE06": {"s": 0.003, "p": 0.007}, "isotropic_a_MHz": {"HSE06": -23.6, "DD-PBE0": -22.6, "r²SCAN": -25.7, "PBEsol": -25.6}, "core's_part_of_a_in_HSE06_MHz": 0.74, "axial_b_MHz": {"HSE06": -1.66, "DD-PBE0": -1.63, "r²SCAN": -1.81, "PBEsol": -1.72}, "principal_values_in_HSE06_MHz": [-26.9, -22.0, -21.8], "axis_of_b_in_HSE06": "-0.69 0.72 -0.06", "quadrupole_coupling_eQVzz/h_MHz": {"HSE06": -5.47, "DD-PBE0": -5.56, "r²SCAN": -5.21, "PBEsol": -5.18}, "η_in_HSE06": 0.1}, {"nucleus": "²⁹Si", "count": 1, "place_Å": "-2.94 -0.69 0.11", "from_the_nearest_atom_with_the_most_spin_Å": 1.81, "neighbours": "3 O at 1.63 to 1.66 Å and 1 C at 1.81 Å", "spin_on_each_atom": {"HSE06": 0.046, "DD-PBE0": 0.044, "r²SCAN": 0.044, "PBEsol": 0.049}, "spin_in_its_sphere_in_HSE06": {"s": -0.001, "p": 0.008, "d": 0.013}, "isotropic_a_MHz": {"HSE06": 15.1, "DD-PBE0": 19.6, "r²SCAN": 13.3, "PBEsol": 8.52}, "axial_b_MHz": {"HSE06": -4.63, "DD-PBE0": -4.57, "r²SCAN": -4.71, "PBEsol": -4.72}, "principal_values_in_HSE06_MHz": [20.1, 19.3, 5.83], "axis_of_b_in_HSE06": "-0.66 0.72 0.20"}, {"nucleus": "¹⁷O", "count": 1, "place_Å": "-3.13 -1.94 -0.95", "from_the_nearest_atom_with_the_most_spin_Å": 2.86, "neighbours": "2 Si at 1.60 to 1.65 Å", "spin_on_each_atom": {"HSE06": 0.023, "DD-PBE0": 0.022, "r²SCAN": 0.024, "PBEsol": 0.025}, "spin_in_its_sphere_in_HSE06": {"s": 0.001, "p": 0.015}, "isotropic_a_MHz": {"HSE06": -11.2, "DD-PBE0": -11.4, "r²SCAN": -12.8, "PBEsol": -11.3}, "core's_part_of_a_in_HSE06_MHz": 2.69, "axial_b_MHz": {"HSE06": -3.68, "DD-PBE0": -3.61, "r²SCAN": -4.0, "PBEsol": -3.86}, "principal_values_in_HSE06_MHz": [-18.6, -7.64, -7.46], "axis_of_b_in_HSE06": "0.77 0.30 0.56", "quadrupole_coupling_eQVzz/h_MHz": {"HSE06": -4.95, "DD-PBE0": -5.04, "r²SCAN": -4.69, "PBEsol": -4.68}, "η_in_HSE06": 0.28}, {"nucleus": "²⁹Si", "count": 1, "place_Å": "-0.65 -1.26 2.09", "from_the_nearest_atom_with_the_most_spin_Å": 1.8, "neighbours": "3 O at 1.62 to 1.64 Å and 1 C at 1.80 Å", "spin_on_each_atom": {"HSE06": 0.027, "DD-PBE0": 0.025, "r²SCAN": 0.026, "PBEsol": 0.03}, "spin_in_its_sphere_in_HSE06": {"s": -0.002, "p": 0.003, "d": 0.008}, "isotropic_a_MHz": {"HSE06": 15.7, "DD-PBE0": 18.9, "r²SCAN": 13.8, "PBEsol": 11.2}, "axial_b_MHz": {"HSE06": -2.37, "DD-PBE0": -2.31, "r²SCAN": -2.34, "PBEsol": -2.5}, "principal_values_in_HSE06_MHz": [18.4, 17.7, 10.9], "axis_of_b_in_HSE06": "-0.30 0.92 0.23"}, {"nucleus": "¹⁷O", "count": 1, "place_Å": "-0.55 -0.20 3.33", "from_the_nearest_atom_with_the_most_spin_Å": 2.86, "neighbours": "2 Si at 1.60 to 1.64 Å", "spin_on_each_atom": {"HSE06": 0.013, "DD-PBE0": 0.012, "r²SCAN": 0.014, "PBEsol": 0.015}, "spin_in_its_sphere_in_HSE06": {"s": 0.001, "p": 0.007}, "isotropic_a_MHz": {"HSE06": -10.9, "DD-PBE0": -10.6, "r²SCAN": -12.2, "PBEsol": -11.7}, "core's_part_of_a_in_HSE06_MHz": 1.08, "axial_b_MHz": {"HSE06": -1.74, "DD-PBE0": -1.68, "r²SCAN": -1.96, "PBEsol": -1.87}, "principal_values_in_HSE06_MHz": [-14.4, -9.24, -9.1], "axis_of_b_in_HSE06": "0.51 -0.14 0.85", "quadrupole_coupling_eQVzz/h_MHz": {"HSE06": -5.13, "DD-PBE0": -5.22, "r²SCAN": -4.88, "PBEsol": -4.85}, "η_in_HSE06": 0.32}], "agreement_between_methods": {"about": "Each is against HSE06. The overlap is 1 − Σ|s − s′|/Σ(|s| + |s′|) over all atoms, and is 1 where their spins are the same. The counts and the mean are over the shells above that have a principal value of 5 MHz or more in HSE06, and the mean is of the changes' sizes, in the principal value whose axis lies nearest to that of HSE06's largest.", "DD-PBE0": {"overlap_of_the_atoms'_spins": 0.98, "shells_with_the_same_sign_of_a": "8 of 8", "same_strongest_shell": false, "mean_change_in_the_largest_principal_value_percent": 10}, "r²SCAN": {"overlap_of_the_atoms'_spins": 0.99, "shells_with_the_same_sign_of_a": "8 of 8", "same_strongest_shell": false, "mean_change_in_the_largest_principal_value_percent": 13}, "PBEsol": {"overlap_of_the_atoms'_spins": 0.96, "shells_with_the_same_sign_of_a": "8 of 8", "same_strongest_shell": true, "mean_change_in_the_largest_principal_value_percent": 16}}, "host_crystal": {"space_group": "P3_221", "primitive_cell_Å": ["4.9192 0.0000 0.0000", "-2.4596 4.2602 0.0000", "0.0000 0.0000 5.4160"], "supercell_matrix": [[-2, 1, 0], [-2, -3, 0], [2, 1, 2]], "nearest_image_Å": 13}, "run_times": ["a rough start in PBEsol or PBEsol+U, an HSE06 relaxation, and the couplings in HSE06 and then in the three other methods, in VASP (144 atoms): 3,657 s on 16 vCPUs (AMD EPYC)."]}